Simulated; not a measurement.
{"film": "amorphous SrTiO₃", "guest": "Os", "charge": "+2", "method": "Plane-wave PAW DFT in our DFT code, at Γ, in fixed periodic cells with one added atom of the guest. Many starts were proposed by a learned potential, and r²SCAN found every structure here, with a cutoff of 330 eV, coarse grids and a held total spin. Energies are single points at those structures, with a free spin and the program's search for lower electronic states, in r²SCAN, r²SCAN+rVV10 and PBEsol at 570 eV, and in HSE06 and DD-PBE0 at 510 eV. (The cutoffs are smooth, and the program's warnings quote their upper ends, 10% higher.) Another method may prefer another site, spin or path than r²SCAN's. DD-PBE0 is PBE0 with 1/ε∞ of exact exchange, here 0.26. A full shell with a wide gap was tested for a magnetic state only in r²SCAN. There is no spin–orbit coupling, and no thermal or zero-point term. A cell's highest filled and lowest empty Kohn–Sham levels are given where they lie at the guest, shifted for its images, which can put them outside the gap.", "cells": "The film is modelled by 6 periodic cells, with no surface, which were chosen from 8 for a low energy and a wide gap. First the learned potential PET-MAD-S 1.6 quenched them from the melt at a median rate of about 60 K/ps, with springs to keep hot anions from pairing. r²SCAN, in an earlier build of our DFT code, then aged each by keeping whichever of over 100 local disturbances lowered it, and r²SCAN+rVV10 relaxed it to zero stress. This record uses 2 of them.", "check_against_measurements": "This film and charge haven't been checked. In the method's main check, which it missed, singly charged ions' barriers in SiO₂ and As₂Se₃ were about a quarter too low. Six looser comparisons were from 56% too low to 31% too high, and four disputed or doubtful measurements were missed by factors of 2 to 9.", "known_errors": "Cells' barriers scatter by a median 21% of their mean. A missed chain leaves a barrier too high, and a missed site too low. Searched twice as hard from another seed, 11 barriers under 2.8 eV moved by a mean of 7% (37% at worst). Higher ones are usually too high: 11 moved by a mean of 12% (39% at worst), mostly downwards. The RPA, at r²SCAN's structures, differed from 113 full shells' barriers by a mean of 4%, and VASP's r²SCAN from 14 barriers by 1%. In cells four times as large, 9 barriers at charge +1 moved by a mean of 1.4%, and 3 other saddles weren't found again. Real films have rarer and deeper traps, and other defects, than a few small cells do.", "film_alone": {"atoms_in_a_cell": {"O": 63, "Sr": 21, "Ti": 21}, "density_g_per_cm3": 4.22, "r²SCAN_permittivity_at_Γ_as_a_median_of_three_cells": {"static": 15.32, "optical": 3.8}, "gap_at_Γ_eV": {"r²SCAN": 3.57, "r²SCAN+rVV10": 3.56, "PBEsol": 3.17, "HSE06": 4.8, "DD-PBE0": 5.67}}, "definitions": "A cell's barrier is the highest top on the lowest chain of hops found that takes the guest from its lowest site to a site at least 10 Å away, and counts from the lowest site. The search, in r²SCAN, pulled the guest from the low sites in many directions, ran elastic bands between some of them, converged the saddles that mattered, and relaxed to both sides of each. The other methods were run only at the first site and r²SCAN's one or two highest tops, so they can miss their own highest. It's that atom's own barrier, with no field and no other defect. The charge is the whole cell's, and the barrier has no correction for its images. The film's strain energy is that of its atoms as they stand, with the guest taken away, over the untouched film. Its lasting change compares the last site with the first, each emptied and relaxed. Two of the film's atoms count as bonded up to 0.33 Å over their covalent radii's sum, unless both are Si, Ge, B or P and they share two or more N, O or C neighbours. A bond is listed as broken or made only if their distance also changes by over 0.5 Å, and a metal's contacts with metals, Si or Ge aren't listed.", "this_charge's_mean_energy_over_the_stablest_at_mid-gap_eV": {"r²SCAN": 0.4, "HSE06": 0.49}, "methods_spread_percent_of_r²SCAN's": 6, "methods_agree_on_the_cells'_order": true, "rates": {"about": "log₁₀ of the rate a second of such a move, from each method's mean barrier, with an assumed prefactor of 10¹³ a second, no field, and the film and the charge unchanged. An error of 0.2 eV is 1.5 powers of ten at 400 °C.", "100 °C": {"r²SCAN": -28.9, "r²SCAN+rVV10": -28.7, "PBEsol": -28.6, "HSE06": -31.0, "DD-PBE0": -31.0, "r²SCAN's_slowest_and_fastest_cells": [-31.9, -25.8]}, "400 °C": {"r²SCAN": -10.2, "r²SCAN+rVV10": -10.1, "PBEsol": -10.1, "HSE06": -11.4, "DD-PBE0": -11.4, "r²SCAN's_slowest_and_fastest_cells": [-11.9, -8.5]}}, "by_cell": {"cell 1": {"search": "292 pulls and 17 bands met 242 sites and 27 converged saddles, in 16,695 force calls, of which the last 5,380 gained little or nothing.", "r²SCAN": {"first_site": {"film's_bonds_changed": {"broken": {"Sr–O": 1, "Ti–O": 2}, "made": {"Ti–O": 2, "Sr–O": 1}}, "neighbours_Å": "O 1.94, O 1.97, O 2.02, O 2.10, O 2.14, Ti 2.40", "guest's_Bader_charge_e": 1.09, "cell's_moment_μB": 0, "highest_filled_level": {"over_the_film's_valence_edge_eV": 0.87, "share_on_the_guest": 0.52}, "lowest_empty_level": {"over_the_film's_valence_edge_eV": 2.58, "share_on_the_guest": 0.38}, "film's_strain_energy_eV": 4.48, "atoms_within_3.6_Å_of_the_guest_xyz": "O 1.81 0.59 -0.36; O -1.38 -0.71 -1.21; O 0.98 -1.75 0.22; O -1.62 -0.48 1.26; O -1.10 1.82 -0.21; Ti 0.69 2.17 -0.77; Ti -1.13 0.67 -2.47; Ti -1.84 1.33 1.64; Ti 2.71 -1.23 0.87; Sr 0.44 -2.23 -2.22; O 0.16 2.08 -2.58; Sr -0.16 -1.97 2.66; O 1.39 3.06 0.80; O 2.28 -0.91 2.56; Sr 1.83 1.46 2.68"}, "highest_top": {"distance_from_the_lowest_site_Å": 9.6, "film's_bonds_changed_since_then": {"broken": {"Sr–O": 8, "Ti–O": 6}, "made": {"Sr–O": 7, "Ti–O": 7}}, "neighbours_Å": "O 1.91, O 1.99, O 2.08, O 2.10, Ti 2.40, O 2.62", "guest's_Bader_charge_e": 1.1, "cell's_moment_μB": 0.0, "highest_filled_level": {"over_the_film's_valence_edge_eV": 1.37, "share_on_the_guest": 0.49}, "lowest_empty_level": {"over_the_film's_valence_edge_eV": 2.45, "share_on_the_guest": 0.48}, "film's_strain_energy_eV": 5.95, "atoms_within_3.6_Å_of_the_guest_xyz": "O 0.81 -1.64 0.55; O -0.48 -0.11 1.93; O 0.95 1.12 -1.46; O -1.62 1.11 -0.76; Ti -1.82 1.02 1.19; O -0.49 -1.83 -1.81; Sr 2.96 -0.33 0.22; O -3.02 -0.50 0.55; Sr -1.68 -2.61 0.21; Sr -0.61 0.05 -3.22; Ti 0.62 -1.82 2.69; O 2.10 2.54 0.56; Ti 0.96 3.03 -1.08; O -0.37 3.45 -0.02; O -0.91 2.40 2.38"}, "hops": [{"top_eV": 2.8, "neighbours_at_the_top_Å": "O 1.81, O 2.04, O 2.06, O 2.18, Ti 2.42, Sr 3.04", "next_site_eV": 1.02, "neighbours_there_Å": "O 1.88, O 2.09, O 2.11, O 2.13, O 2.15, Ti 2.50, Sr 3.00", "guest_moves_Å": 3.9, "film's_largest_move_Å": 1.0, "lesser_sites_passed": 6}, {"top_eV": 2.38, "top_is": "the highest point of a pull or a band, as no saddle converged", "neighbours_at_the_top_Å": "O 1.80, O 2.00, O 2.06, Sr 3.08, Sr 3.50", "next_site_eV": 1.33, "neighbours_there_Å": "O 1.71, O 1.76, Sr 3.12, Sr 3.13, Ti 3.26", "guest_moves_Å": 4.2, "film's_largest_move_Å": 1.9, "lesser_sites_passed": 7}, {"top_eV": 2.76, "neighbours_at_the_top_Å": "O 1.71, O 1.87, O 2.51, Sr 2.93, Sr 3.07", "next_site_eV": 1.35, "neighbours_there_Å": "O 1.73, O 1.91, O 2.03, Sr 3.12, Sr 3.31", "guest_moves_Å": 2.9, "film's_largest_move_Å": 1.7, "lesser_sites_passed": 3}, {"top_eV": 2.79, "neighbours_at_the_top_Å": "O 1.89, O 2.04, O 2.06, O 2.25, Sr 3.00", "next_site_eV": 1.14, "neighbours_there_Å": "O 1.88, O 2.03, O 2.12, O 2.18, O 2.20, Ti 2.55, Sr 2.97", "guest_moves_Å": 4.0, "film's_largest_move_Å": 1.5, "lesser_sites_passed": 5}, {"top_eV": 2.65, "neighbours_at_the_top_Å": "O 1.77, O 1.79, O 2.42, Sr 2.93", "next_site_eV": 1.31, "neighbours_there_Å": "O 1.88, O 2.02, O 2.09, O 2.10, O 2.18, Ti 2.42, Sr 2.85", "guest_moves_Å": 2.7, "film's_largest_move_Å": 1.9, "lesser_sites_passed": 4}, {"top_eV": 2.88, "neighbours_at_the_top_Å": "O 1.91, O 1.99, O 2.08, O 2.10, Ti 2.40, O 2.62", "next_site_eV": 2.46, "neighbours_there_Å": "O 1.90, O 2.01, O 2.09, O 2.15, O 2.40, Ti 2.45", "guest_moves_Å": 1.4, "film's_largest_move_Å": 1.4, "lesser_sites_passed": 5}], "film's_bonds_changed_at_the_end": {"broken": {"Sr–O": 13, "Ti–O": 7}, "made": {"Sr–O": 12, "Ti–O": 8}}, "lasting_change_in_the_film_eV": 0.96}}, "cell 2": {"search": "11 paths that a learned potential proposed, 286 pulls and 18 bands met 236 sites and 48 converged saddles, in 15,231 force calls, of which the last 5,226 gained little or nothing.", "r²SCAN": {"lowest_site": {"film's_bonds_changed": {"broken": {"Sr–O": 3, "Ti–O": 1}, "made": {"Sr–O": 2}}, "neighbours_Å": "O 1.91, O 1.95, O 2.00, O 2.07, Ti 2.46", "guest's_Bader_charge_e": 1.08, "cell's_moment_μB": 2.0, "guest's_Hirshfeld_moment_μB": 1.37, "highest_filled_level": {"over_the_film's_valence_edge_eV": 1.03, "share_on_the_guest": 0.58}, "lowest_empty_level": {"over_the_film's_valence_edge_eV": 2.38, "share_on_the_guest": 0.4}, "film's_strain_energy_eV": 3.53, "atoms_within_3.6_Å_of_the_guest_xyz": "O -1.81 -0.48 -0.35; O 0.74 -1.16 -1.37; O 1.70 -0.01 1.06; O -0.58 1.49 1.31; Ti 0.22 -0.43 2.42; Ti -2.40 0.81 1.20; O 0.70 1.68 -2.34; Ti 1.09 -0.06 -2.88; O -1.71 -0.42 2.77; Sr -0.32 3.26 -0.40; O -2.95 1.89 -0.25; O 0.49 -2.20 2.74; Sr -1.96 -2.93 -0.48"}, "highest_top": {"distance_from_the_lowest_site_Å": 8.9, "film's_bonds_changed_since_then": {"broken": {"Sr–O": 10, "Ti–O": 7}, "made": {"Sr–O": 14, "Ti–O": 5}}, "neighbours_Å": "O 1.76, O 1.90, Sr 3.35, Sr 3.41", "guest's_Bader_charge_e": 0.77, "cell's_moment_μB": 0.0, "guest's_Hirshfeld_moment_μB": 0.04, "highest_filled_level": {"over_the_film's_valence_edge_eV": 0.69, "share_on_the_guest": 0.77}, "lowest_empty_level": {"over_the_film's_valence_edge_eV": 2.32, "share_on_the_guest": 0.63}, "film's_strain_energy_eV": 6.12, "atoms_within_3.6_Å_of_the_guest_xyz": "O -0.28 0.82 -1.54; O -0.66 -0.41 1.73; Ti 0.90 -1.52 2.36; O 0.61 -2.70 1.01; O 2.35 -0.74 1.71; Sr -2.43 1.92 -0.84; O 1.25 2.94 -0.50; Sr 0.20 -1.01 -3.12; Sr 3.02 1.35 0.54; Sr 2.63 -2.16 -0.31; O -1.46 2.84 1.20; O -1.68 -2.35 -1.90; O -3.23 -1.34 0.43"}, "hops": [{"top_eV": 1.97, "neighbours_at_the_top_Å": "O 1.90, O 1.97, O 2.10, O 2.31, Ti 2.47, O 2.60", "next_site_eV": 1.35, "neighbours_there_Å": "O 1.92, O 1.96, O 2.03, O 2.04, Sr 3.05", "guest_moves_Å": 2.0, "film's_largest_move_Å": 1.2, "lesser_sites_passed": 3}, {"top_eV": 2.05, "neighbours_at_the_top_Å": "O 1.89, O 1.98, O 1.98, O 2.49, Sr 2.93, Sr 2.97", "next_site_eV": 1.27, "neighbours_there_Å": "O 1.93, O 1.98, O 1.99, O 2.16, Sr 2.93", "guest_moves_Å": 1.7, "film's_largest_move_Å": 1.1}, {"top_eV": 2.54, "neighbours_at_the_top_Å": "O 1.83, O 1.97, O 2.21, O 2.40, Sr 2.94, Ti 3.27", "next_site_eV": 0.47, "neighbours_there_Å": "O 1.92, O 1.98, O 2.01, O 2.10", "guest_moves_Å": 2.7, "film's_largest_move_Å": 1.4, "lesser_sites_passed": 4}, {"top_eV": 2.49, "neighbours_at_the_top_Å": "O 1.84, O 1.98, O 2.04, O 2.35, Sr 2.92", "next_site_eV": 1.85, "neighbours_there_Å": "O 1.85, O 2.04, O 2.04, O 2.08, Sr 2.97", "guest_moves_Å": 4.1, "film's_largest_move_Å": 2.4, "lesser_sites_passed": 3}, {"top_eV": 3.02, "top_is": "the highest point of a pull or a band, as no saddle converged", "neighbours_at_the_top_Å": "O 1.82, O 1.90, O 1.99", "next_site_eV": 1.72, "neighbours_there_Å": "O 1.84, O 2.04, O 2.05, O 2.09, Ti 2.61, Sr 3.05", "guest_moves_Å": 0.5, "film's_largest_move_Å": 1.1, "lesser_sites_passed": 1}, {"top_eV": 3.33, "neighbours_at_the_top_Å": "O 1.76, O 1.90, Sr 3.35, Sr 3.41", "next_site_eV": 1.96, "neighbours_there_Å": "O 1.83, O 2.04, O 2.04, O 2.08", "guest_moves_Å": 2.8, "film's_largest_move_Å": 0.7, "lesser_sites_passed": 1}], "film's_bonds_changed_at_the_end": {"broken": {"Sr–O": 10, "Ti–O": 6}, "made": {"Sr–O": 13, "Ti–O": 5}}, "lasting_change_in_the_film_eV": 1.51}}}, "doubts": ["Some of these results are doubtful; see the notes after them."], "notes_on_the_results": {"doubts": ["In cell 1 the guest leaves the film damaged, so a lower way probably exists, which may be a collective one.", "In the single step over the highest top in cell 1, one of the film's atoms moves 1.1 Å, and the guest only 0.5 Å. That may be what frees the guest, or a lower chain may avoid it.", "At the highest top in cell 2, the state in r²SCAN, r²SCAN+rVV10, PBEsol, HSE06 and DD-PBE0 has a moment of about 0 μB, but the structure was found with 2.", "In cell 2 the guest leaves the film damaged, so a lower way probably exists, which may be a collective one."]}, "run_times": ["further relaxations at one charge, in r²SCAN at the searches' cutoff, in our DFT code, 2 runs (106 atoms): 139 to 220 s each on one H100.", "a stretch of the search for hops, in r²SCAN at the searches' cutoff, in our DFT code, 4 runs (106 atoms): 421 to 2,195 s each on one H100.", "searches for saddles and their ends with a learned potential, and not DFT, 4 runs (106 atoms): 665 to 801 s each on one shared H100.", "bands that could complete a lower chain, in r²SCAN at the searches' cutoff, in our DFT code, 2 runs (106 atoms): 76 to 124 s each on one H100.", "single points in r²SCAN, with the search for lower states, in our DFT code, 8 runs (105 to 106 atoms): 214 to 3,141 s each on 8 vCPUs (AMD EPYC 9755).", "single points in r²SCAN, then r²SCAN+rVV10, then PBEsol, with the search for lower states, in our DFT code, 5 runs (106 atoms): 329 to 1,241 s each on 8 vCPUs (AMD EPYC 9755).", "single points in HSE06, then DD-PBE0, with the search for lower states, in our DFT code, 5 runs (106 atoms): 36 to 80 s each on one H100.", "relaxations of the film with the guest taken out, in r²SCAN at the searches' cutoff, in our DFT code, 2 runs (105 atoms): 424 to 853 s each on 4 vCPUs (AMD EPYC 9755).", "saddles from proposed paths, in r²SCAN at the searches' cutoff, in our DFT code (106 atoms): 631 s on one H100."]}